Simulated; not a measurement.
{"formula": "CaAl4S7", "space_group": "Pmn2_1", "property": "point defect", "of": {"defect": "Al on Ca's site"}, "method": {"name": "r²SCAN supercell at one k-point, searched from several starting structures in PBEsol, corrected for its size, and set against HSE06's band edges", "program": "VASP 6.6.1, with our DFT code for the band edges and the permittivity, and pydefect 0.10.1 for the correction"}, "notes": ["Charges from +1 to −1 were calculated, in a supercell of 96 atoms whose images lie 12.5 Å apart. There, at one mean-value k-point, away from Γ, VASP relaxed eleven defect structures with PBEsol, and then, with r²SCAN, the best at each charge that the defect held. A relaxation stops, often at its first step in the second functional, once it is predicted to gain under 4 meV more in the first or 8 meV in the second, and that gain is counted. One that runs out of steps may have up to 50 meV left. The size correction (after Kumagai and Oba) uses a static permittivity of 6.9 to 8.2 by axis.", "The remaining notes are on the crystal's structure and ground state.", "The gap in r²SCAN is typically 20 to 30% too narrow, by our tests."], "caution": "Some of these results are doubtful; see the notes after them.", "values": {"host_band_gap_eV": 4.52, "stable_charges": [1, 0, -1], "transition_levels": [{"charges": "+1/0", "above_valence_band_eV": 2.15, "below_conduction_band_eV": 2.37}, {"charges": "0/-1", "above_valence_band_eV": 3.16, "below_conduction_band_eV": 1.36}], "formation_energy_with_fermi_level_at_valence_band_top_eV": {"+1": -1.32, "0": 0.83, "-1": 4.0}, "formation_energy_with_fermi_level_in_mid_gap_eV": 0.83, "growth_for_these_energies": {"favours_the_defect": "most", "chemical_potentials_from_elements_at_0_K_eV": {"Al": 0.0, "Ca": -3.18}, "in_equilibrium_with": ["the phases into which the crystal would decompose, in its place", "elemental Al", "solid Al₂S₃ from the Materials Project", "solid CaAl₂S₄ from the Materials Project"]}, "opposite_growth": {"chemical_potentials_from_elements_at_0_K_eV": {"Al": -3.11, "Ca": -5.25}, "in_equilibrium_with": ["the phases into which the crystal would decompose, in its place", "elemental S", "solid Al₂S₃ from the Materials Project", "solid CaAl₂S₄ from the Materials Project"], "adds_to_formation_energy_eV": 1.04}, "unpaired_electrons": {"+1": 0, "0": 1, "-1": 0}, "capture_of_a_carrier": {"charge_before": 1, "captures": "electron", "zero_phonon_line_eV": 2.37, "relaxation_energy_eV": 1.18, "mean_phonon_energy_meV": 28, "huang_rhys_factor": 41.8, "classical_barrier_to_nonradiative_capture_eV": 0.3, "emission_peak_if_radiative_eV": 1.19, "emission_width_at_300_K_eV": 0.61}}, "structure": {"cell": {"a": 15.119, "b": 6.263, "c": 6.065}, "sites": [["Ca", "2a", 0, 0.0793, 0], ["Al", "4b", 0.1203, 0.6522, 0.2228], ["Al", "4b", 0.2493, 0.8352, 0.7341], ["S", "2a", 0, 0.812, 0.3603], ["S", "4b", 0.1184, 0.7286, 0.8612], ["S", "4b", 0.1191, 0.3064, 0.3114], ["S", "4b", 0.2448, 0.8176, 0.3543]], "relaxed_in": "r²SCAN", "starting_structure": "a guess, made by putting other elements into another crystal's structure, and relaxing or resizing it with learned potentials"}, "ground_state": {"method": "r²SCAN", "program": "our DFT code", "energy_above_hull_meV_per_atom": 53, "magnetic_order": "none"}, "notes_on_the_results": {"notes": ["Aligned by the mean electrostatic potential, HSE06's valence-band top lies 0.45 eV below r²SCAN's, and its conduction-band bottom 0.16 eV above r²SCAN's, whose gap is 3.92 eV with the supercell's settings. Unless it is said below, a deep level stays put while those edges move, so its depth changes by that edge's shift.", "At a charge of +1, it has 5 S at 2.25 to 2.61 Å, where Ca had 5 S at 2.75 to 2.97 Å, and lies 0.8 Å off the site. At a charge of 0, with one unpaired electron and 58% of the atoms' spin on one Al, it has 3 S at 2.34 to 2.41 Å, where Ca had 5 S at 2.75 to 2.97 Å (of which 2 S are now 3.94 Å away), and lies 1.1 Å off the site. At a charge of −1, it has 4 S at 2.66 to 3.22 Å, where Ca had 5 S at 2.75 to 2.97 Å (of which 1 S is now 3.32 Å away).", "These energies put the crystal 53 meV per atom above its competing phases of other formulas, so it is taken as level with them, which narrows the chemical potentials' range or fixes them.", "At a charge of +1 the defect can capture an electron from the conduction-band bottom, which frees 2.37 eV. The atoms then move, by 9.7 amu^½ Å in mass-weighted distance, and give 1.18 eV to phonons, so the emission peaks at 1.19 eV. Of that relaxation, 0.15 eV is the correction for the cell's size, mostly for the ions' polarisation beyond it. The motion and its forces are only those within the cell. By the forces that set off that motion, the phonons' mean energy is 28 meV, and so the Huang–Rhys factor is 42. That makes the band 0.43 eV wide at half its height in the cold, and 0.61 eV at 300 K. The two states' parabolas cross 0.30 eV up, which is the classical barrier to capture without light. Any error in HSE06's gap passes into these energies. Stiff modes rule the phonons' mean energy, so the Huang–Rhys factor is a lower bound. In our tests in GaN, this method's emission peaks were 0.15 to 0.9 eV too low.", "With the Fermi level less than 1.32 eV above the valence-band top, or less than 0.52 eV below the conduction-band bottom, its energy is below zero, so it would form until it had pushed the Fermi level back. No growth is in equilibrium with so unstable a crystal. Its own atoms' chemical potentials are on average 0.05 eV higher than those that are used, and one element's may be many times that, which would shift the formation energies, but not the levels.", "Only the nearest neighbours are listed, so longer bonds may be left out. HSE06 often makes so wide a gap too narrow, by a few tenths of an eV or, in the widest, by over 2 eV, so levels may lie further from one edge or both than is given, and one just inside the true gap may be missed. The edges' error also passes into the formation energies of charged states, and of those with a shallow or localised carrier."], "on_the_method": {"known_error": "This sort of defect wasn't checked systematically, but donors' levels deeper than 0.1 eV were 0.4 eV from measured ones on average, and anion vacancies' 0.6 eV; formation energies were 0.5 eV off for Schottky and Frenkel pairs, nearly all in halides, and a like calculation of neutral oxygen vacancies was 0.8 eV off."}}, "run_times": {"this_property": ["Our DFT code, r²SCAN single point (24 atoms, 18 k-points): 22 s on 4 vCPUs (AMD EPYC).", "Our DFT code, HSE06 single point with band energies (24 atoms, 12 k-points, bands at 5 k-points): 2.7 min on 16 vCPUs (AMD EPYC).", "Our DFT code, r²SCAN single point with band energies (24 atoms, 36 k-points, bands at 4 k-points): 35 s on 4 vCPUs (AMD EPYC).", "Our DFT code, r²SCAN DFPT Γ-point phonons, permittivity and Born charges with their ground state (24 atoms, 18 k-points, further k-points of its own for the field's response): 76 s on 16 vCPUs (AMD EPYC).", "pydefect, finite-size charge corrections, 11 runs: 2 to 3 s each on 4 vCPUs (AMD EPYC), summing to 28 s.", "Its runs, timed or not, include those on the perfect crystal, and any on an element, but not those behind its hull of competing phases."]}}